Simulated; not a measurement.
{"formula": "Ni2Zn2Al", "space_group": "Imma", "property": "plasma frequency and Fermi velocity", "method": {"name": "r²SCAN", "program": "The DFT code and BoltzTraP2 26.3.1", "known_error": "In our tests on 28 metals, its plasma frequencies missed the measured ones by 13% in the median and were mostly too high, most of all in the magnets Fe and FeSn, at 1.7 and 2.6 times the measured."}, "notes": ["BoltzTraP2 interpolated the bands from 5117 irreducible k-points. The sums over the Fermi surface are at 300 K, without spin–orbit coupling. The plasma frequency is Drude's, unscreened. All electrons are taken to have one mean free path λ, which isn't calculated. Correlations that make electrons heavier are left out."], "values": {"plasma_frequency_eV": 4.83, "rms_fermi_velocity_1e5_m_per_s": 5.48, "resistivity_times_mean_free_path_1e-16_ohm_m2": 13.1, "lowest_plasma_frequency_eV": 3.52, "highest_plasma_frequency_eV": 6.1, "resistivity_times_mean_free_path_along_best_axis_1e-16_ohm_m2": 9.31, "resistivity_times_mean_free_path_along_worst_axis_1e-16_ohm_m2": 20.5}, "structure": {"cell": {"a": 4.087, "b": 5.296, "c": 12.253}, "sites": [["Ni", "8h", 0, 0.0016, 0.1694], ["Zn", "4e", 0, 0.25, 0.347], ["Zn", "4e", 0, 0.25, 0.9988], ["Al", "4e", 0, 0.25, 0.6641]], "relaxed_in": "r²SCAN", "starting_structure": "a calculated one from the Alexandria database"}, "ground_state": {"method": "r²SCAN", "program": "dft", "energy_above_hull_meV_per_atom": 62, "magnetic_order": "none"}, "notes_on_the_results": {"notes": ["The plasma frequency is 6.10 eV along a, 4.52 along b and 3.52 along c, with a root mean square of 4.83. On their own k-mesh, these sums have 0.39 states per eV and atom at the Fermi level.", "The resistivity times λ is 9.31 × 10⁻¹⁶ Ω m² along a, 13.6 along b and 20.5 along c, with a harmonic mean of 13.1."]}, "run_times": {"this_property": ["r²SCAN single point with band energies (10 atoms, 320 k-points, bands at 98 k-points): 17 s on 4 vCPUs (AMD EPYC).", "r²SCAN single point with band energies, 12 runs (10 atoms, 320 k-points): from 11 s (bands at 249 k-points) to 24 s (bands at 1,279 k-points) on 16 vCPUs, summing to 3.6 min.", "BoltzTraP2, band interpolation and Boltzmann transport, 4 runs (10 atoms, 6 bands): from 8 s (98 irreducible k-points) to 23 s (1,734 irreducible k-points) on 4 vCPUs (AMD EPYC), summing to 51 s.", "BoltzTraP2, band interpolation and Boltzmann transport (10 atoms, 6 bands, 5,117 irreducible k-points): 79 s on 32 vCPUs (AMD EPYC).", "Together these used 1.7 vCPU-hours."]}}